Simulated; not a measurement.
{"formula": "KPd2S3", "space_group": "R-3m", "property": "band gap", "method": {"name": "HSE06, without phonons or spin–orbit coupling, but for the values that name the coupling", "program": "dft", "known_error": "In our tests on nine compounds of Pd, Pt or Ir without moments, none an oxide, fluoride or chloride, HSE06 missed the measured gap by 0.3 eV on average, either way."}, "notes": ["Coordinates of k are in the reciprocal axes of the conventional cell."], "structure": {"cell": {"a": 6.988, "c": 19.465}, "sites": [["K", "6c", 0, 0, 0.1937], ["Pd", "3a", 0, 0, 0], ["Pd", "9e", 0.5, 0, 0], ["S", "18h", 0.1634, 0.8366, 0.6036]], "relaxed_in": "r²SCAN", "starting_structure": "a calculated one, made by putting other elements into a structure from the Materials Project or the Crystallography Open Database and relaxing it with the learned potential PET-OMat"}, "values": {"band_gap_eV": 1.79, "gap_type": "direct", "valence_top_at": "zone-boundary point k = (0, 0.5, 1)", "conduction_bottom_at": "zone-boundary point k = (0, 0.5, 1)", "least_direct_gap_eV": 1.79, "band_gap_with_spin_orbit_eV": 1.76}, "ground_state": {"method": "r²SCAN", "program": "dft", "energy_above_hull_meV_per_atom": 0, "band_gap_eV": 1.15, "magnetic_order": "none"}, "notes_on_the_results": {"notes": ["The gap with spin–orbit coupling is HSE06's, less the 0.03 eV that the coupling takes from the gap in r²SCAN on this structure."]}, "run_times": {"this_property": ["HSE06 single point with band energies (12 atoms, 4×4×4 k-mesh, bands at 1 k-point): 34 s on 16 vCPUs (Intel Xeon).", "r²SCAN+SOC single point with band energies (12 atoms, 50 k-points, with a search for the band edges over many further k-points): 6 s on 16 vCPUs (AMD EPYC).", "Together these used 11 vCPU-minutes.", "Of these, the runs added for a study of the band edges with spin–orbit coupling (methods run: r²SCAN+SOC) used 96 vCPU-seconds.", "A calculation may also rest on runs that weren't added for it."]}}